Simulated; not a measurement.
{"formula": "Ti2Fe21B6", "space_group": "Fm-3m", "property": "electric field gradients and quadrupole couplings", "method": {"name": "r²SCAN", "program": "dft", "known_error": "In our tests on 74 crystals, none a known magnet or with a U, 83 quadrupole couplings lay typically 10% from the measured ones, but small ones can be far off, and in four salts with nearly degenerate d orbitals Fe's Mössbauer splittings were mostly 1.6 to 3 times too large."}, "notes": ["The gradients are for atoms at rest. Vzz is the tensor's principal value of largest size. A coupling is the size of eQVzz/h, for the isotope's tabulated quadrupole moment Q (Stone, IAEA, INDC(NDS)-0833, 2021). A site's number counts its element's sites in the structure's order.", "The gradients are those of the magnetic state, whose order, uneven filling of the orbitals or slight distortion can give a site a gradient or an asymmetry that the structure's symmetry forbids. Where it makes a site's atoms differ, the largest is given. An NQR line leaves out the hyperfine field of that order, which would split it.", "The remaining notes are on the crystal's structure and ground state.", "r²SCAN puts the magnetic metals Cr, Fe and Co too low in energy beside many of their compounds, so one that has been made can seem unstable, most of all where that element is among its competing phases.", "r²SCAN can give a metal moments that are too large, or that the real one lacks, and can choose the wrong order."], "caution": "Some of these results are doubtful; see the notes after them.", "structure": {"cell": {"a": 10.712}, "sites": [["Ti", "8c", 0.25, 0.25, 0.25], ["Fe", "4a", 0, 0, 0], ["Fe", "32f", 0.3843, 0.3843, 0.3843], ["Fe", "48h", 0, 0.1721, 0.1721], ["B", "24e", 0.2733, 0, 0]], "relaxed_in": "r²SCAN", "starting_structure": "a calculated one from the Alexandria database"}, "values": {"sites": {"Ti": {"Vzz_1e21_V_per_m2": 0.0}, "Fe1": {"Vzz_1e21_V_per_m2": 0.0}, "Fe2": {"Vzz_1e21_V_per_m2": 3.78, "asymmetry": 0.0}, "Fe3": {"Vzz_1e21_V_per_m2": 2.97, "asymmetry": 0.19}, "B": {"Vzz_1e21_V_per_m2": 0.39, "asymmetry": 0.0, "Vzz_axis": "along ⟨100⟩", "isotope": "11B", "quadrupole_coupling_size_MHz": 0.383, "highest_NQR_line_MHz": 0.191}}}, "ground_state": {"method": "r²SCAN", "program": "dft", "energy_above_hull_meV_per_atom": 75, "magnetic_order": "ferrimagnetic"}, "notes_on_the_results": {"notes": ["Among the atoms of B, Vzz lies along 3 different directions.", "By Löwdin's projections, B's p orbital along the axis of Vzz holds 1.00 electrons, and the two across it 1.04 each on average. These counts move charge from anions to cations, so they compare only between sites with like neighbours, and to about 0.03 electron. In our tests an imbalance of under 0.2 electron followed the gradient poorly.", "At Fe2 and Fe3, a coarser mesh of k-points may change the gradient by up to a quarter, or by 0.04 × 10²¹ V/m² where it is small."]}, "run_times": {"this_property": ["r²SCAN single point with electric field gradients, 2 runs (29 atoms, spin-polarised): 24 s (7×7×7 k-mesh) and 50 s (6×6×6 k-mesh) on 16 vCPUs.", "r²SCAN single point (29 atoms, 7×7×7 k-mesh, spin-polarised): 40 s on 16 vCPUs (AMD EPYC).", "Together these used 30 vCPU-minutes."]}}